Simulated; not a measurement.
{"film": "Mo", "face": "Mo(111)", "precursor": "Mo(N(CH3)2)4", "co_reactants": ["H2"], "about": "A calculated cycle of thermal atomic layer deposition (ALD), in growth on one face of the film itself, so it says nothing of nucleation on another material. Its values are calculated, and use a measurement only where they say so. The precursor and the process may never have been tried, and volatility wasn't calculated. * marks an adsorbed species, (g) a gas and (s) a solid. Formulas show which atoms are joined, and no multiple bonds.", "caveat": "In rev-vdW-DF2's tests of this slab with Cl, CO and an adatom, a finer k-mesh than the energies' moved an energy of adsorption by up to 0.03 eV (1.5%), a wider cell (where the site was the same) by 0.010 eV (0.6%), and more held layers by 0.06 eV (3.7%), where the percentages are of those energies' mean size.", "series": ["Thermal ALD on Mo(111) with H2, in which the metal's precursor changes", "Thermal ALD on Mo(111) from Mo(N(CH3)2)4, in which the co-reactant changes", "Thermal ALD from Mo(N(CH3)2)4 and H2, in which the film or its face changes"], "conditions": "Mo(N(CH3)2)4 at 10 Pa for 2 s, then H2 at 100 Pa for 10 s, each followed by 5 s in vacuum.", "method": {"slab": "The slab was cut from the crystal at rev-vdW-DF2's lattice (a = 3.149 Å), and is 9.7 Å thick, with its lowest 50% of atoms held. In rev-vdW-DF2 its surface energy is 8% above that of the lowest face that was tried, (110).", "dft": "Plane-wave PAW DFT in our DFT code. Each adsorbed fragment and each step was calculated alone on a slab about 11 to 14 Å wide. Learned potentials proposed poses and paths, and rev-vdW-DF2 gave the structures and the adsorbates' harmonic vibrations. r²SCAN+rVV10, optB88-vdW and RPBE are single points on those. optB88-vdW is close kin to rev-vdW-DF2, so their agreement shows little. RPBE has no dispersion, and can leave a molecule unbound on those structures, which acts as a false barrier to its landing, so its kinetics means little for bulky precursors.", "network": "The steps were listed by rule: the loss of each ligand, the scissions of small fragments, chosen transfers of H and of ligands, and the ways to volatile products. A step outside that list may be faster. A metal complex or silane that any of our cycles doses is taken only in the pose in which it lands, even where a step makes it on the face. Some have a form that is lower by 0.2 to about 2 eV, so such a step can be far too slow. A larger ligand breaks down only by the one or two routes that a rough search with the learned potential PET-MAD found easiest, and takes H in one order. That choice matters: for one Ru precursor, adding other cycles' carbon fragments cut the growth 7 to 600 times, and the precursor's own deposition thousands of times.", "rates": "Harmonic transition-state theory, on the adsorbates' own modes less a saddle's lowest, with those under 50 cm⁻¹ raised to that, and ideal gases with their full entropy. There's no tunnelling, and equivalent paths count once. Diffusion and a molecule's landing in its adsorbed state are assumed to have no barrier. An atom joins or leaves a solid, with no barrier, as a bare adatom. On a flat face a lone one usually lies well above the solid, so the last ligand may leave more easily at a real step or island. A metal atom can also do so with one of the face's O, as at a kink, and in a further run with one halogen. Either can give etching, which may or may not be real. Where DFT's layers of a compound film's own elements, or of Al or Zn, gather into islands, atoms also pass straight between those and the solids, which can speed etching as well as growth, though a step's values are a lone adatom's. Other atoms first have to leave theirs.", "simulation": "Our own mean-field rate equations, with 15 sites a nm² and nothing fitted to measurements, ran from the clean face for up to 100 cycles. Residues can go on building up for thousands, so even a growth that isn't marked as still changing may later fall, or stop. By-products never return, one with a metal, Si or B but no C or H leaves no faster than its vapour pressure in that functional allows (where it isn't also a reactant, and the calculated solids and 100 Pa of O2 can make it up; RPBE's is often many powers of ten above the others', and can give false etching), and the face keeps its structure. In a cycle, residues stay on top and block the face, and a solid that their chemical potentials favour is only noted. The precursor was also run by itself, on the steps that all its cycles on this face share, and once more with its metal's carbides, nitrides, oxides and phosphides free to grow and one atomic layer of the film within reach. Any carbon of its own can also become graphite, with no barrier, in a third such run, and in no other. In those three its own O, and its N except on a nitride, are crowded as its other fragments are. No other solid has a surface of its own, so the model can miss the growth of an oxide that ends a real window. The cycles ended sooner only where they repeated exactly, or were very slow to integrate. Any others are marked as still changing if their deposit varied by over 5% plus 0.005 atoms a nm² in the last 30, unless they swing. A swing's mean can depend on the time steps. Bare foreign adatoms that are under 1e-20 a site name no solid, unless the face also holds islands of them, or bare carbon chains.", "crowding": "A fragment's binding weakens as in DFT's layers of it, or of one with the same two or more atoms other than H, and steeply beyond the densest, which a small cell can make too sharp for a large ligand. Any other, and NH3, is raised by the layer's spreading pressure times its van der Waals footprint, and if it's volatile by at most its binding. Any attraction in DFT's layers is left out, unless single atoms gather into islands. A gas with a calculated vapour pressure counts as volatile above 1e-4 Pa, a sharp switch that can itself start or stop the growth. Only this cycle's own layers lend their curves, so another cycle on this face may crowd the same fragment differently. A molecule that may lie on top of the layer takes almost no room, so one that evaporates slowly can pile up past a layer. A metal complex's saddle is raised as its reactants are, and any other by the mean of its two sides. There are no hydrogen bonds between unlike species, so NH3 and H2O are hindered too much. In 5678 of our rev-vdW-DF2 calculations of a fragment or a saddle in a layer of another, made after this rule was chosen, the mean rise was 0.52 eV, and 0.80 eV by this rule, whose mean error was 0.50 eV (77% of the rises' mean size). 40% of those layers were of O, CO, Cl or F, and 75% on pure metals. A full layer can jam, since a step's products need their whole size in it, which can give a false lack of growth. Growth can be very sensitive to those sizes: making one residue 7% smaller cut one cycle's a hundredfold, and giving fragments that differ only in H their own sizes, in place of one, moved some onsets by over 200 K, in several functionals alike. The model also assumes that H crowds only H, that bare metal atoms crowd only each other, that a co-reactant's own O, N, halogen, Si, B, Al or Zn species crowd only each other (but for O beside a halide or oxide precursor), and that all the rest crowd each other. In DFT's layers those groups do crowd each other. The assumption stands in for a real layer's defects and for reactions on top of it, so the groups' amounts can add up to more than a real face holds. One further run has a single group. Where a layer was calculated in two cells, and its lone fragment binds more strongly in the wider one than in the narrower, that gain is left out, as is any smaller repulsion."}, "checks_against_measurements": ["This model missed our pass mark against published processes (70% of each outcome right, and temperatures within 50 K, better than guessing their median and 75% in order). So did an earlier version, whose cases guided its changes. It ran at its own doses, on flat faces, and is fitted to no case, but wasn't built blind to any. Growth counted, self-limited or not, at any temperature that the paper tried, unless one foreign solid stayed favoured. The figures are rev-vdW-DF2's. Its new cases are too few for a pass. Of 6 processes that grew the metal, it grew it in 3, but all of those are just old cases with one more dose. In 6 that grew an oxide or a nitride, it grew no metal, but nothing else either. For 7 precursors, its temperatures of decomposition were a mean 219 K from the published ones (42% of the absolute temperature; +162 K with its sign), or 120 K (23%; +40 K) if their carbon can become graphite, against 85 K for guessing their median. Many of the published ones are only upper bounds, and one is disputed. On the old cases, which are no test of the changes, it grew the metal in 19 of the 24 that did (RPBE in 4, and rev-vdW-DF2 in 2 if every adsorbate crowds every other), and wrongly in 3 of the 11 that didn't. It was off by 78 K (16%; +58 K) in 18 lowest reported temperatures of growth, against 47 K for guessing, and by 267 K (50%; +255 K) in 8 of decomposition, or 126 K (24%; +37 K) with graphite, against 86 K. Temperatures outside 50 to 650 °C count as those ends, and without graphite 9 of the 15 precursors didn't decompose below 650 °C. Most of the processes that grew the metal burn the ligands of Ru, Rh or Ir, and none confirms the model's growth from a chloride, or of a silicide or an aluminide.", "The model also missed our pass mark on published processes for Co, Cu, Ni, Pt, W and four nitrides, with no silicide or aluminide among them. They were listed beforehand, but the model was then changed after runs on closely related cycles, and a few weren't calculated. In rev-vdW-DF2 it grew the metal in 13 of 15 that did (7 if every adsorbate crowds every other, and 4 in RPBE), though two of those were only a Cu precursor's own decomposition. The count stayed at 13 until more of nitrogen's steps were added, which made it 14, but that came after these results had been seen, so the gain is no test. It grew the metal in just 2 of 12 more that had been set aside as poorer tests. It grew a conducting nitride in 2 of 10 that did, and only from 450 °C. Of 28 that gave an oxide, another nitride or nothing, it wrongly grew the conductor in 11 (4 with that crowding), and nothing in 14. With O₂ or O₃ as the only co-reactant, all 12 processes of Co, Cu, Ni and W really gave oxides, but it gave the metal in 7. It was off by a mean 122 K (23% of the absolute temperature; +89 K with its sign) in 11 lowest reported temperatures of growth, most of all on the nitrides, against 79 K for guessing their median. In 11 temperatures of decomposition, many only bounds and none on Cu or Ni, it was off by 264 K (51%; +264 K), or 135 K (26%; +84 K) with graphite, against 66 K. Those figures count as 650 °C the 2 that didn't grow below that, and the 7 that didn't decompose (1 with graphite).", "Against the tabulated enthalpies of 26 whole reactions of 12 precursors (halides, carbonyls and RuO₄), for each molecule of precursor, the mean absolute error was 1.57 eV (47% of the mean size) in rev-vdW-DF2, 1.59 (47%) in r²SCAN+rVV10, 1.94 (57%) in optB88-vdW and 1.76 (52%) in RPBE. Every one was too far uphill in every method, so the methods' spread doesn't show this error. VASP repeated three of them in all but RPBE, and was a further 0.05 to 0.36 eV uphill (2% to 13% of the error). In rev-vdW-DF2, 93 differences between them of over 0.3 eV (5.1 on average) were 15% off, and 95% had the right sign. So rev-vdW-DF2 missed our pass mark (0.5 eV and 15%). For 3 that burn two precursors' ligands, the mean absolute error was 5.53 eV (8.9% of the mean size) in rev-vdW-DF2, 4.46 (7.1%) in r²SCAN+rVV10, 5.67 (9.1%) in optB88-vdW and 4.88 (7.8%) in RPBE. So rev-vdW-DF2 missed our pass mark (the same).", "Against 15 barriers of small molecules on Ru, Rh, Ir and NiAl, derived from measurements (three are those of functionals that match molecular beams, one of them RPBE), the mean absolute error was 0.41 eV (46% of the mean size) in rev-vdW-DF2, 0.50 (55%) in r²SCAN+rVV10, 0.35 (39%) in optB88-vdW and 0.16 (18%) in RPBE. On average rev-vdW-DF2 put the 7 from the gas 0.56 eV (77%) too low, the 5 splittings on the surface 0.29 eV (31%) too low and the 3 recombinations 0.28 eV (22%) too high. In rev-vdW-DF2, 29 differences between them of over 0.2 eV (0.87 on average) were 58% off, and 86% had the right sign. So rev-vdW-DF2 missed our pass mark (0.2 eV and 25%, with differences under 50% off and 85% right in sign). RPBE met it. Trends between faces are barely tested. No measured case had a halogen, a precursor or a large ligand, or was on Mo or a silicide.", "Against 9 binding energies of H, O and small molecules on Ru, Rh and Ir, derived from measurements, the mean absolute error was 0.33 eV (29% of the mean size) in rev-vdW-DF2, 0.49 (43%) in r²SCAN+rVV10, 0.33 (29%) in optB88-vdW and 0.29 (25%) in RPBE. In rev-vdW-DF2, all of them were too strong. RPBE's error is mostly that of NH₃ and two alkanes, which it binds too weakly or not at all. In rev-vdW-DF2, 7 differences between them of over 0.2 eV (0.61 on average) were 25% off, and 100% had the right sign. So rev-vdW-DF2 missed our pass mark (0.2 eV and 25%, with differences under 50% off and 85% right in sign). Trends between faces are barely tested. No measured case had a halogen, a precursor or a large ligand, or was on Mo or a compound."], "this_network": {"fragments": 49, "steps": {"with a saddle": 80, "left out for want of a value": 1}, "layers": 12, "left_out": ["Mo(N(CH3)2)4* + H* → Mo(N(CH3)2)3* + HN(CH3)2*"]}, "how_steps_are_given": "Each functional's list is the reaction energy and the barrier (electronic, in eV), and log10 of the rate constant per second at 200, 300 and 400 °C. All are for the bare face, and count from reactants that lie apart, so crowding changes them. A rate is the constant times each reactant's coverage, and a landing's is for one site at its dose's pressure. The bonds and the prefactor are rev-vdW-DF2's, and the prefactor goes with the electronic barrier at 300 °C. The lists of fastest steps rank only scissions, chosen transfers and desorption, and not additions or most other reverse steps, which may be faster.", "cycle": {"simulation": "rev-vdW-DF2's at 400 °C", "outcome": "no growth of Mo, with solid MoC favoured", "route": "A closed route for one unit of film, which doesn't run at any useful rate. It's pieced together from the commonest steps in any of that simulation's cycles, with a preference for taking up a co-reactant and for ordinary by-products.", "net": {"reaction": "Mo(N(CH3)2)4(g) + 4 H2(g) → Mo(s) + 2 N2(g) + 8 CH4(g)", "electronic energy, and free energy at 200, 300 and 400 °C with each gas at 1 bar, in eV": {"rev-vdW-DF2": [-5.83, -9.29, -10.02, -10.74], "r²SCAN+rVV10": [-6.26, -9.72, -10.45, -11.17], "optB88-vdW": [-5.74, -9.19, -9.93, -10.65], "RPBE": [-7.71, -11.17, -11.91, -12.62]}, "agreement": "The functionals agree on the sign at 300 °C, where they differ by up to 1.98 eV, or 19% of its mean size.", "by_other_methods": {"about": "Enthalpy at 298 K, partly from measurement. The gases and the solid's free atoms are in each method, in Gaussians, with rev-vdW-DF2's vibrations. The atoms condense by their elements' measured enthalpies of sublimation (CRC Handbook, 2000), and a compound forms from its elements in rev-vdW-DF2. It has no spin–orbit coupling, whose lowering of a heavy atom would put deposition further downhill. No rate or simulation uses it. Against the tabulated enthalpies of 12 reductions of gaseous halides and oxides by H₂, the mean absolute error was 0.46 eV (20% of the mean size) in ωB97M-V, 0.55 (23%) in ωB97M(2) and 0.35 (15%) in CCSD(T). So ωB97M-V missed our pass mark (0.5 eV and 15%). On the 26 reactions by which the slabs' methods were checked, the mean absolute error was 0.72 eV (21% of the mean size) in ωB97M-V, 0.85 (25%) in ωB97M(2) and 0.32 (9.4%) in CCSD(T). On the 3 that burn ligands, the mean absolute error was 1.68 eV (2.7% of the mean size) in ωB97M-V, 1.68 (2.7%) in ωB97M(2) and 0.32 (2.1%) in CCSD(T) (on the 1 that gave a value). No scored case had Rh or Ir.", "enthalpy_at_25_°C_eV": {"CCSD(T)": -7.58, "ωB97M-V": -7.6, "ωB97M(2)": -7.45}}}, "doses": [{"dose": "Mo(N(CH3)2)4", "sum": "Mo(N(CH3)2)4(g) → Mo(s) + 12 H2(g) + 2 N2(g) + 4 C2*", "steps": [{"step": "Mo(N(CH3)2)4(g) → Mo(N(CH3)2)4*", "rev-vdW-DF2": [-3.58, 0.0, 3.7, 3.6, 3.6], "r²SCAN+rVV10": [-4.0, 0.0, 3.7, 3.6, 3.6], "optB88-vdW": [-3.58, 0.0, 3.7, 3.6, 3.6], "RPBE": [-0.41, 0.0, -1.1, -1.6, -2.0]}, {"step": "Mo(N(CH3)2)4* → Mo(N(CH3)2)3* + N(CH3)2*", "rev-vdW-DF2": [-3.11, 0.01, 12.4, 12.4, 12.5], "r²SCAN+rVV10": [-3.28, 0.02, 12.3, 12.4, 12.4], "optB88-vdW": [-3.07, 0.0, 12.5, 12.6, 12.6], "RPBE": [-3.34, 0.0, 12.9, 12.9, 12.8], "bonds_at_the_saddle": "Mo–N 2.57 Å", "log10_prefactor": 12.6}, {"step": "Mo(N(CH3)2)3* → Mo(N(CH3)2)2* + N(CH3)2*", "rev-vdW-DF2": [-0.51, 0.08, 12.1, 12.3, 12.3], "r²SCAN+rVV10": [-0.63, 0.09, 12.0, 12.1, 12.3], "optB88-vdW": [-0.45, 0.07, 12.2, 12.4, 12.4], "RPBE": [-0.52, 0.0, 13.0, 13.0, 13.0], "bonds_at_the_saddle": "Mo–N 2.74 Å", "log10_prefactor": 13.0}, {"step": "Mo(N(CH3)2)2* → Mo(CH3NCH2)(N(CH3)2)* + H*", "rev-vdW-DF2": [-0.17, 0.47, 9.4, 10.0, 10.5], "r²SCAN+rVV10": [-0.28, 0.49, 9.1, 9.8, 10.3], "optB88-vdW": [-0.06, 0.55, 8.6, 9.3, 9.9], "RPBE": [0.01, 0.57, 8.3, 9.1, 9.7], "bonds_at_the_saddle": "C–H 1.57 Å", "log10_prefactor": 14.1}, {"step": "Mo(CH3NCH2)(N(CH3)2)* → Mo(N(CH3)2)* + CH3NCH2*", "rev-vdW-DF2": [-0.05, 0.63, 6.5, 7.7, 8.6], "r²SCAN+rVV10": [-0.04, 0.69, 5.9, 7.2, 8.2], "optB88-vdW": [-0.08, 0.55, 7.3, 8.4, 9.2], "RPBE": [-0.04, 0.48, 8.2, 9.1, 9.8], "bonds_at_the_saddle": "Mo–N 2.76 Å", "log10_prefactor": 13.3}, {"step": "Mo(N(CH3)2)* → Mo(CH3NCH2)* + H*", "rev-vdW-DF2": [-0.02, 0.55, 8.1, 8.9, 9.5], "r²SCAN+rVV10": [-0.1, 0.54, 8.2, 9.0, 9.6], "optB88-vdW": [0.04, 0.63, 7.2, 8.2, 8.9], "RPBE": [0.2, 0.62, 7.4, 8.3, 9.0], "bonds_at_the_saddle": "C–H 1.56 Å", "log10_prefactor": 13.8}, {"step": "Mo(CH3NCH2)* → Mo* + CH3NCH2*", "rev-vdW-DF2": [-0.06, 0.65, 6.1, 7.4, 8.3], "r²SCAN+rVV10": [-0.03, 0.71, 5.5, 6.8, 7.8], "optB88-vdW": [-0.06, 0.61, 6.5, 7.7, 8.5], "RPBE": [0.01, 0.52, 7.5, 8.5, 9.2], "bonds_at_the_saddle": "Mo–N 2.76 Å", "log10_prefactor": 13.1}, {"step": "N(CH3)2* → CH3NCH2* + H*", "times": "2", "rev-vdW-DF2": [-0.3, 0.61, 7.2, 8.2, 8.8], "r²SCAN+rVV10": [-0.33, 0.66, 6.7, 7.7, 8.5], "optB88-vdW": [-0.26, 0.68, 6.5, 7.6, 8.4], "RPBE": [-0.24, 0.64, 6.9, 7.9, 8.6], "bonds_at_the_saddle": "C–H 1.55 Å", "log10_prefactor": 13.6}, {"step": "CH3NCH2* → CH3NCH* + H*", "times": "4", "rev-vdW-DF2": [-0.12, 0.51, 9.1, 9.9, 10.4], "r²SCAN+rVV10": [-0.21, 0.52, 9.0, 9.8, 10.3], "optB88-vdW": [-0.04, 0.55, 8.7, 9.5, 10.1], "RPBE": [0.03, 0.49, 9.3, 10.1, 10.5], "bonds_at_the_saddle": "C–H 1.62 Å", "log10_prefactor": 14.3}, {"step": "CH3NCH* → CH3NC* + H*", "times": "4", "rev-vdW-DF2": [-0.39, 0.32, 10.4, 10.8, 11.1], "r²SCAN+rVV10": [-0.42, 0.34, 10.2, 10.7, 11.0], "optB88-vdW": [-0.38, 0.37, 9.9, 10.4, 10.8], "RPBE": [-0.42, 0.34, 10.2, 10.7, 11.0], "bonds_at_the_saddle": "C–H 1.44 Å", "log10_prefactor": 13.7}, {"step": "CH3NC* → CH2NC* + H*", "times": "4", "rev-vdW-DF2": [-0.07, 0.69, 6.4, 7.5, 8.2], "r²SCAN+rVV10": [-0.15, 0.68, 6.6, 7.6, 8.3], "optB88-vdW": [-0.03, 0.78, 5.5, 6.7, 7.6], "RPBE": [0.06, 0.85, 4.8, 6.1, 7.1], "bonds_at_the_saddle": "C–H 1.49 Å", "log10_prefactor": 13.6}, {"step": "CH2NC* → CHNC* + H*", "times": "4", "rev-vdW-DF2": [-0.32, 0.39, 10.1, 10.6, 10.9], "r²SCAN+rVV10": [-0.38, 0.38, 10.1, 10.6, 11.0], "optB88-vdW": [-0.3, 0.44, 9.6, 10.1, 10.6], "RPBE": [-0.4, 0.35, 10.5, 10.9, 11.2], "bonds_at_the_saddle": "C–H 1.51 Å", "log10_prefactor": 14.0}, {"step": "CHNC* → CN* + CH*", "times": "4", "rev-vdW-DF2": [-0.98, 0.66, 6.6, 7.7, 8.6], "r²SCAN+rVV10": [-1.08, 0.63, 6.9, 8.0, 8.8], "optB88-vdW": [-0.92, 0.7, 6.1, 7.3, 8.2], "RPBE": [-0.73, 0.83, 4.8, 6.2, 7.3], "bonds_at_the_saddle": "N–C 1.79 Å", "log10_prefactor": 13.5}, {"step": "CN* → C* + N*", "times": "4", "rev-vdW-DF2": [-0.18, 0.78, 5.0, 6.4, 7.4], "r²SCAN+rVV10": [-0.16, 0.86, 4.1, 5.7, 6.8], "optB88-vdW": [-0.2, 0.79, 5.0, 6.4, 7.4], "RPBE": [-0.17, 0.79, 4.9, 6.3, 7.3], "bonds_at_the_saddle": "C–N 1.98 Å", "log10_prefactor": 13.3}, {"step": "CH* → C* + H*", "times": "4", "rev-vdW-DF2": [0.03, 0.78, 6.3, 7.5, 8.4], "r²SCAN+rVV10": [-0.04, 0.78, 6.2, 7.5, 8.4], "optB88-vdW": [0.02, 0.84, 5.6, 7.0, 7.9], "RPBE": [0.0, 0.78, 6.3, 7.5, 8.4], "bonds_at_the_saddle": "C–H 1.49 Å", "log10_prefactor": 14.4}, {"step": "2 C* → C2*", "times": "4", "rev-vdW-DF2": [-0.78, 1.27, -0.8, 1.6, 3.3], "r²SCAN+rVV10": [-0.82, 1.28, -0.8, 1.6, 3.2], "optB88-vdW": [-0.76, 1.18, 0.2, 2.4, 4.0], "RPBE": [-0.76, 1.16, 0.5, 2.6, 4.2], "bonds_at_the_saddle": "C–C 3.21 Å", "log10_prefactor": 12.8}, {"step": "2 H* → H2*", "times": "12", "rev-vdW-DF2": [0.9, 1.0, 2.9, 4.7, 6.0], "r²SCAN+rVV10": [1.05, 1.12, 1.6, 3.7, 5.1], "optB88-vdW": [0.91, 1.03, 2.6, 4.5, 5.8], "RPBE": [0.9, 1.0, 2.9, 4.7, 6.0], "bonds_at_the_saddle": "H–H 1.21 Å", "log10_prefactor": 13.5}, {"step": "H2* → H2(g)", "times": "12", "rev-vdW-DF2": [0.22, 0.22, 12.4, 12.7, 12.9], "r²SCAN+rVV10": [0.3, 0.3, 11.6, 12.0, 12.3], "optB88-vdW": [0.19, 0.19, 12.8, 13.0, 13.1], "RPBE": [0.03, 0.03, 13.0, 13.1, 13.1], "log10_prefactor": 14.7}, {"step": "2 N* → N2*", "times": "2", "rev-vdW-DF2": [1.75, 1.91, -6.9, -3.4, -0.9], "r²SCAN+rVV10": [1.78, 1.98, -7.8, -4.1, -1.5], "optB88-vdW": [1.78, 1.94, -7.2, -3.7, -1.1], "RPBE": [1.71, 1.89, -6.8, -3.3, -0.8], "bonds_at_the_saddle": "N–N 1.68 Å", "log10_prefactor": 13.3}, {"step": "N2* → N2(g)", "times": "2", "rev-vdW-DF2": [1.41, 1.41, 1.6, 4.1, 5.9], "r²SCAN+rVV10": [1.54, 1.54, 0.1, 2.9, 4.9], "optB88-vdW": [1.26, 1.26, 3.2, 5.4, 7.0], "RPBE": [0.43, 0.43, 12.0, 12.7, 13.1], "log10_prefactor": 16.5}, {"step": "Mo* → Mo(s)", "reaction_energy_eV": {"rev-vdW-DF2": -0.21, "r²SCAN+rVV10": -0.24, "optB88-vdW": -0.19, "RPBE": -0.17}}]}, {"dose": "H2", "sum": "16 H2(g) + 4 C2* → 8 CH4(g)", "steps": [{"step": "H2(g) → H2*", "times": "16", "rev-vdW-DF2": [-0.22, 0.0, 5.8, 5.7, 5.7], "r²SCAN+rVV10": [-0.3, 0.0, 5.8, 5.7, 5.7], "optB88-vdW": [-0.19, 0.0, 5.8, 5.7, 5.6], "RPBE": [-0.03, 0.0, 4.2, 4.3, 4.4]}, {"step": "H2* → 2 H*", "times": "16", "rev-vdW-DF2": [-0.9, 0.1, 12.6, 12.6, 12.7], "r²SCAN+rVV10": [-1.05, 0.07, 12.9, 12.9, 12.9], "optB88-vdW": [-0.91, 0.12, 12.4, 12.5, 12.5], "RPBE": [-0.9, 0.1, 12.6, 12.6, 12.7], "bonds_at_the_saddle": "H–H 1.21 Å", "log10_prefactor": 13.5}, {"step": "C2* + H* → CHC*", "times": "4", "rev-vdW-DF2": [0.3, 0.75, 5.0, 6.4, 7.3], "r²SCAN+rVV10": [0.37, 0.81, 4.3, 5.8, 6.9], "optB88-vdW": [0.32, 0.8, 4.4, 5.9, 7.0], "RPBE": [0.32, 0.77, 4.7, 6.1, 7.1], "bonds_at_the_saddle": "C–H 1.50 Å", "log10_prefactor": 12.9}, {"step": "CHC* → CH* + C*", "times": "4", "rev-vdW-DF2": [0.45, 1.37, -1.1, 1.5, 3.2], "r²SCAN+rVV10": [0.49, 1.44, -1.8, 0.9, 2.7], "optB88-vdW": [0.41, 1.25, 0.3, 2.6, 4.2], "RPBE": [0.44, 1.21, 0.7, 2.9, 4.5], "bonds_at_the_saddle": "C–C 3.34 Å", "log10_prefactor": 13.5}, {"step": "C* + H* → CH*", "times": "4", "rev-vdW-DF2": [-0.03, 0.75, 5.6, 7.0, 7.9], "r²SCAN+rVV10": [0.04, 0.82, 4.9, 6.4, 7.4], "optB88-vdW": [-0.02, 0.82, 4.9, 6.4, 7.4], "RPBE": [0.0, 0.77, 5.4, 6.8, 7.8], "bonds_at_the_saddle": "C–H 1.49 Å", "log10_prefactor": 13.6}, {"step": "CH* + H* → CH2*", "times": "8", "rev-vdW-DF2": [0.5, 0.77, 4.8, 6.3, 7.2], "r²SCAN+rVV10": [0.56, 0.82, 4.3, 5.8, 6.9], "optB88-vdW": [0.43, 0.84, 4.1, 5.6, 6.7], "RPBE": [0.35, 0.78, 4.7, 6.1, 7.1], "bonds_at_the_saddle": "C–H 1.43 Å", "log10_prefactor": 13.0}, {"step": "CH2* + H* → CH3*", "times": "8", "rev-vdW-DF2": [0.08, 0.78, 4.5, 5.9, 6.9], "r²SCAN+rVV10": [0.08, 0.85, 3.8, 5.3, 6.4], "optB88-vdW": [0.07, 0.83, 3.9, 5.4, 6.5], "RPBE": [0.05, 0.82, 4.0, 5.5, 6.6], "bonds_at_the_saddle": "C–H 1.61 Å", "log10_prefactor": 12.8}, {"step": "CH3* + H* → CH4*", "times": "8", "rev-vdW-DF2": [0.36, 1.0, 3.0, 5.0, 6.3], "r²SCAN+rVV10": [0.49, 1.17, 1.3, 3.5, 5.1], "optB88-vdW": [0.31, 1.01, 3.0, 4.9, 6.3], "RPBE": [0.09, 0.86, 4.6, 6.2, 7.4], "bonds_at_the_saddle": "C–H 1.59 Å", "log10_prefactor": 13.8}, {"step": "CH4* → CH4(g)", "times": "8", "rev-vdW-DF2": [0.18, 0.18, 11.3, 11.5, 11.6], "r²SCAN+rVV10": [0.27, 0.27, 10.4, 10.7, 10.9], "optB88-vdW": [0.2, 0.2, 11.1, 11.3, 11.4], "RPBE": [-0.12, 0.0, 13.0, 13.1, 13.1], "log10_prefactor": 13.1}]}]}, "competing_reactions": {"fastest_steps_of_each_reactant_and_ligand": {"Mo(N(CH3)2)4*": [{"step": "Mo(N(CH3)2)4* → Mo(N(CH3)2)3* + N(CH3)2*", "values": "as above"}, {"step": "Mo(N(CH3)2)4* → Mo(CH3NCH2)(N(CH3)2)3* + H*", "rev-vdW-DF2": [-1.06, 0.31, 11.3, 11.5, 11.7], "r²SCAN+rVV10": [-1.22, 0.33, 11.1, 11.4, 11.5], "optB88-vdW": [-0.95, 0.33, 11.2, 11.4, 11.6], "RPBE": [-0.78, 0.28, 11.7, 11.8, 11.9], "bonds_at_the_saddle": "C–H 1.52 Å", "log10_prefactor": 14.3}, {"step": "Mo(N(CH3)2)4* → Mo(N(CH3)2)4(g)", "rev-vdW-DF2": [3.58, 3.58, -16.0, -9.5, -4.9], "r²SCAN+rVV10": [4.0, 4.0, -20.5, -13.2, -8.1], "optB88-vdW": [3.58, 3.58, -16.0, -9.5, -4.9], "RPBE": [0.41, 0.41, 13.0, 13.1, 13.1], "log10_prefactor": 22.0}], "H2*": [{"step": "H2* → H2(g)", "values": "as above"}, {"step": "H2* → 2 H*", "values": "as above"}], "N(CH3)2*": [{"step": "N(CH3)2* → CH3NCH2* + H*", "values": "as above"}]}, "the_precursor_alone": {"about": "One dose and purge of the precursor on the clean face at 400 °C, in rev-vdW-DF2's simulation.", "gases_given_off_less_taken_up_per_nm2": {"H2(g)": 17, "N2(g)": 2.8, "Mo(N(CH3)2)4(g)": -1.5, "CH3NCH2(g)": 0.35}, "left_on_each_nm2": {"C2*": 5.7, "Mo*": 0.97, "N*": 0.13, "C*": 0.051}, "one_of_its_routes": "Mo(N(CH3)2)4(g) → Mo(s) + 12 H2(g) + 2 N2(g) + 4 C2*", "steps": [{"step": "Mo(N(CH3)2)4(g) → Mo(N(CH3)2)4*", "values": "as above"}, {"step": "Mo(N(CH3)2)4* → Mo(N(CH3)2)3* + N(CH3)2*", "values": "as above"}, {"step": "Mo(N(CH3)2)3* → Mo(N(CH3)2)2* + N(CH3)2*", "values": "as above"}, {"step": "Mo(N(CH3)2)2* → Mo(CH3NCH2)(N(CH3)2)* + H*", "values": "as above"}, {"step": "Mo(CH3NCH2)(N(CH3)2)* → Mo(N(CH3)2)* + CH3NCH2*", "values": "as above"}, {"step": "Mo(N(CH3)2)* → Mo(CH3NCH2)* + H*", "values": "as above"}, {"step": "Mo(CH3NCH2)* → Mo* + CH3NCH2*", "values": "as above"}, {"step": "N(CH3)2* → CH3NCH2* + H*", "times": "2", "values": "as above"}, {"step": "CH3NCH2* → CH3NCH* + H*", "times": "4", "values": "as above"}, {"step": "CH3NCH* → CH3NC* + H*", "times": "4", "values": "as above"}, {"step": "CH3NC* → CH2NC* + H*", "times": "4", "values": "as above"}, {"step": "CH2NC* → CHNC* + H*", "times": "4", "values": "as above"}, {"step": "CHNC* → CN* + CH*", "times": "4", "values": "as above"}, {"step": "CN* → C* + N*", "times": "4", "values": "as above"}, {"step": "CH* → C* + H*", "times": "4", "values": "as above"}, {"step": "2 C* → C2*", "times": "4", "values": "as above"}, {"step": "2 H* → H2*", "times": "12", "values": "as above"}, {"step": "H2* → H2(g)", "times": "12", "values": "as above"}, {"step": "2 N* → N2*", "times": "2", "values": "as above"}, {"step": "N2* → N2(g)", "times": "2", "values": "as above"}, {"step": "Mo* → Mo(s)", "values": "as above"}]}, "by_thermodynamics": {"about": "Each reactant's most favourable overall reaction by itself or with the film, whatever its rate, among the calculated solids and this network's gases, by rev-vdW-DF2's free energy at 300 °C.", "Mo(N(CH3)2)4": {"reaction": "23 Mo(s) + Mo(N(CH3)2)4(g) → 8 Mo2C(s) + 4 Mo2N(s) + 12 H2(g)", "electronic energy, and free energy at 200, 300 and 400 °C with each gas at 1 bar, in eV": {"rev-vdW-DF2": [-6.61, -15.47, -16.73, -18.03], "r²SCAN+rVV10": [-4.98, -13.84, -15.09, -16.4], "optB88-vdW": [-6.14, -14.99, -16.25, -17.55], "RPBE": [-2.38, -11.24, -12.49, -13.79]}, "agreement": "The functionals agree on the sign at 300 °C, where they differ by up to 4.24 eV, or 28% of its mean size."}, "H2": "none"}, "decomposition_in_the_gas": {"method": "Single points in Gaussian bases in our DFT code, on PBE0-D3(BJ) structures, for the single steps that a search with the learned potential OrbMol-v2 found likeliest. Saddles have transition-state theory's rates, and bonds that break without one a ceiling, from rejoining at every collision. The rates are for 10 Pa of the vapour in 100 Pa of N2, and are forward ones alone, so less is lost where the products rejoin. Surfaces, chains and routes of several steps aren't counted, and can be far faster. Against 5 measured rates of silanes' and aluminium alkyls' eliminations at high pressure, the rates were off by a mean factor of 18.1 in ωB97M-V, 19.8 in PBE0-D3(BJ) and 86.0 in r²SCAN-D4. As free-energy barriers, in ωB97M-V, 8 differences between them of over 0.2 eV (0.68 on average) were 29% off, and 100% had the right sign. So ωB97M-V missed our pass mark (tenfold, with differences under 50% off and 85% right in sign). No transition metal's rate was checked, nor the slowing at low pressure. These rates aren't in the simulation.", "Mo(N(CH3)2)4": {"fastest_at_400_°C": "Mo(N(CH3)2)4 → Mo(N(CH3)2)3(CH3N) + CH3", "log10 of a ceiling on the calculated channels' forward rate per second at 200, 300 and 400 °C": {"ωB97M-V": [-1.0, 2.5, 5.1], "PBE0-D3(BJ)": [0.7, 4.1, 6.2], "r²SCAN-D4": [4.8, 6.6, 6.8], "ωB97M(2)": [0.7, 4.1, 6.2]}}, "H2": {"fastest_at_400_°C": "H2 → 2 H", "log10 of a ceiling on the calculated channels' forward rate per second at 200, 300 and 400 °C": {"ωB97M-V": [-39.8, -31.6, -25.8], "PBE0-D3(BJ)": [-38.0, -30.1, -24.5], "r²SCAN-D4": [-39.4, -31.3, -25.6], "ωB97M(2)": [-39.8, -31.6, -25.8], "CCSD(T)": [-40.2, -31.9, -26.1]}}}}, "simulated_growth": {"about": "Simulated every 25 °C. Growth is the metal's atoms a nm² in the last cycle, and counts from 0.15. It's unlimited, as in chemical vapour deposition, if it's over 30 or if a dose of the precursor by itself still deposits over a quarter as much after 200 to 1,900 s of it, on the shared steps, which lack any traps or routes that this cycle's add. That deposit may then still be changing, by tenfold or more. What one reactant deposits otherwise is named at about that share, and etching is a net loss of the metal. Such rates assume an endless supply of gas. Self-limited growth needn't be saturated, since the cycle may clear the residues that stop a reactant by itself. A window is where growth is self-limited, the metal's share of the deposit is within 9 at.% of the film's, the precursor doesn't go on depositing with its residues, and no foreign solid is named. One is named only if it's favoured at the end of every dose (in unlimited growth, of the precursor's), among the elements and the incomplete set of compounds, nearly all binary, that were calculated. The face also has to hold over one atom a nm² of each of its foreign elements, even if only in whole ligands, so a solid may be favoured within a window too. Of several, the one that gains most for each of its atoms is named, though another may be more stable. All four functionals put every checked deposition from a halide, a carbonyl or RuO4 too far uphill, by about half of its enthalpy's mean size, so a lack of growth, or etching, may be false even where they agree.", "doubt": "The precursor's carbon has no sink in the model's main runs, so any that stays shuts the face, and limits the growth by assumption. A lack of deposition by the precursor alone, or a window's upper end, is therefore no sign that it's stable. In the other limit, if its carbon can also become graphite with no barrier, which may be too easy, the precursor alone first goes on depositing at 225 °C in rev-vdW-DF2. Only bare C atoms and chains become graphite, so any other fragments can jam the face, and delay that by over 100 K.", "rev-vdW-DF2": {"outcomes": {"50 to 175 °C": "no growth of Mo, with solid C favoured", "200 to 650 °C": "no growth of Mo, with solid MoC favoured"}, "°C": [100, 150, 200, 250, 300, 350, 400], "Mo in a cycle": [0, 0, 0.011, 0.0053, 0, 0, 0], "Mo from the precursor alone, with no sink for its carbon": [0, 0, 0.0052, 0.016, 0.0051, 0, 0], "Mo from the precursor alone, if its residues can form solids, and its carbon graphite, with no barrier": [0.013, 0.007, 0.056, 0.54, 3.3, 11, 14], "C left in broken ligands by its first dose": [9.5, 8.7, 7.9, 7.2, 7.8, 10, 11], "at_400_°C_where_the_cycles_give_no_growth": {"left_on_each_nm2": {"C2*": 5.8, "Mo*": 0.97}, "most_limiting_step": "CH3NCH2* → CH3NCH2(g), in the dose and purge of Mo(N(CH3)2)4. Its barrier on the bare face is 2.32 eV. Made ten times faster both ways, it raises the growth a few cycles later from 0.0049 to 0.013, the most of 24 tried that pile up no residue. Over the last 20 of 200 more cycles the mean growth is 0.014 with that haste, and 0.0049 without."}}, "r²SCAN+rVV10": {"outcomes": {"50 to 175 °C": "no growth of Mo, with solid C favoured", "200 to 650 °C": "no growth of Mo, with solid MoC favoured"}, "°C": [100, 150, 200, 250, 300, 350, 400], "Mo in a cycle": [0, 0, 0.0093, 0.0078, 0, 0, 0], "Mo from the precursor alone, with no sink for its carbon": [0, 0, 0, 0, 0.0067, 0, 0], "Mo from the precursor alone, if its residues can form solids, and its carbon graphite, with no barrier": [0.023, 0.0077, 0.015, 0.21, 1.6, 6.7, 12], "C left in broken ligands by its first dose": [8.6, 8.6, 8.4, 7.8, 8.0, 9.1, 11], "at_400_°C_where_the_cycles_give_no_growth": {"left_on_each_nm2": {"C2*": 5.8, "Mo*": 0.56}, "most_limiting_step": "CH3* + H* → CH4*, in the dose and purge of H2. Its barrier on the bare face is 1.17 eV. Made ten times faster both ways, it raises the growth a few cycles later from 0.005 to 0.013, the most of 26 tried that pile up no residue. Over the last 20 of 200 more cycles the mean growth is 0.013 with that haste, and 0.005 without."}}, "optB88-vdW": {"outcomes": {"50 to 225 °C": "no growth of Mo, with solid C favoured", "250 to 650 °C": "no growth of Mo, with solid MoC favoured"}, "°C": [100, 150, 200, 250, 300, 350, 400], "Mo in a cycle": [0, 0, 0.016, 0.011, 0.0066, 0.0076, 0.0097], "Mo from the precursor alone, with no sink for its carbon": [0, 0, 0, 0.028, 0.012, 0, 0], "Mo from the precursor alone, if its residues can form solids, and its carbon graphite, with no barrier": [0.049, 0.044, 0.053, 0.33, 1.7, 9.3, 42], "C left in broken ligands by its first dose": [9.7, 9.0, 8.7, 7.3, 7.7, 9.5, 11], "at_400_°C_where_the_cycles_give_no_growth": {"left_on_each_nm2": {"C2*": 5.8, "Mo*": 1.2}, "most_limiting_step": "CH3NCH2* → CH3NCH2(g), in the dose and purge of Mo(N(CH3)2)4. Its barrier on the bare face is 2.28 eV. Made ten times faster both ways, it raises the growth a few cycles later from 0.0097 to 0.028, the most of 25 tried that pile up no residue. Over the last 20 of 200 more cycles the mean growth is 0.028 with that haste, and 0.0097 without."}}, "RPBE": {"outcomes": {"50 to 650 °C": "no growth of Mo, with solid Mo2C favoured"}, "°C": [100, 150, 200, 250, 300, 350, 400], "Mo in a cycle": [0, 0, 0, 0, 0, 0, 0], "Mo from the precursor alone, with no sink for its carbon": [0, 0, 0, 0, 0, 0, 0], "Mo from the precursor alone, if its residues can form solids, and its carbon graphite, with no barrier": [0, 0, 0, 0, 0, 0, 0], "C left in broken ligands by its first dose": [3.7, 2.8, 2.1, 1.5, 1.1, 0.78, 0.59], "at_400_°C_where_the_cycles_give_no_growth": {"left_on_each_nm2": {"C2*": 2.5, "Mo*": 1.9, "C*": 0.31, "N*": 0.074}, "most_limiting_step": "The face is still slowly filling with C, of which the doses remove less than they bring."}}, "rev-vdW-DF2, if every adsorbate crowds every other": {"50 to 100 °C": "no growth of Mo, with solid C favoured", "125 to 150 °C": "no growth of Mo, with solid MoC favoured", "175 to 650 °C": "no growth of Mo, with solid MoC favoured; the precursor by itself deposits more if its residues can form MoC"}}, "one_simulated_cycle": {"about": "Cycle 23 of rev-vdW-DF2's simulation at 400 °C, on each nm². Only the largest amounts are given.", "doses": [{"dose": "Mo(N(CH3)2)4", "gases_given_off_less_taken_up": {"CH3NCH2(g)": 0.018, "H2(g)": 0.014}, "left_after_its_purge": {"C2*": 5.8, "Mo*": 0.97}}, {"dose": "H2", "gases_given_off_less_taken_up": {"H2(g)": -0.0065}, "left_after_its_purge": {"C2*": 5.8, "Mo*": 0.97}}]}, "simulated_window_up_to_400_°C": {"rev-vdW-DF2": "none", "r²SCAN+rVV10": "none", "optB88-vdW": "none", "RPBE": "none", "agreement": "No functional has one.", "rev-vdW-DF2, if every adsorbate crowds every other": "none", "rev-vdW-DF2, if the steps whose tops weren't found have no barrier": "none"}}